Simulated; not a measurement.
{"formula": "Ru2Ir", "space_group": "Pnma", "property": "electric field gradients and quadrupole couplings", "method": {"name": "r²SCAN", "program": "dft", "known_error": "These runs use's own PAW data, which differ from the ground state's."}, "notes": ["The gradients are for atoms at rest. Vzz is the tensor's principal value of largest size. A coupling is the size of eQVzz/h, for the isotope's tabulated quadrupole moment Q (Stone, IAEA, INDC(NDS)-0833, 2021). A site's number counts its element's sites in the structure's order.", "Spin–orbit coupling is left out, which can move the gradients at and beside Ir. In our tests it moved some heavy elements' by next to nothing, and Bi's in Bi₂Se₃ by over half."], "caution": "Some of these results are doubtful; see the notes after them.", "values": {"sites": {"Ru1": {"Vzz_1e21_V_per_m2": -0.67, "asymmetry": 0.34, "isotope": "101Ru", "quadrupole_coupling_size_MHz": 7.48, "highest_NQR_line_MHz": 2.2}, "Ru2": {"Vzz_1e21_V_per_m2": null}, "Ir": {"Vzz_1e21_V_per_m2": -1.43, "asymmetry": 0.2, "Vzz_axis": "along b", "isotope": "191Ir", "quadrupole_coupling_size_MHz": 28.2, "highest_NQR_line_MHz": 14.2}}}, "structure": {"cell": {"a": 4.704, "b": 4.294, "c": 8.149}, "sites": [["Ru", "4c", 0.166, 0.25, 0.0002], ["Ru", "4c", 0.1676, 0.25, 0.3337], ["Ir", "4c", 0.167, 0.25, 0.666]], "relaxed_in": "r²SCAN", "starting_structure": "a calculated one from the Alexandria database"}, "ground_state": {"method": "r²SCAN", "program": "dft", "energy_above_hull_meV_per_atom": 0, "magnetic_order": "none"}, "notes_on_the_results": {"notes": ["In 10²¹ V/m², Vzz comes out as −0.33 (asymmetry 0.93) at Ru2. That isn't given as a value, since it changes much with the k-points.", "At Ir, a coarser mesh of k-points changes the gradient by 23%.", "By Löwdin's projections in the DFT code, Ir's d orbitals hold 7.79 electrons, and dxy + dx²−y² − (dxz + dyz)/2 − dz² is +0.04, with z along the axis of Vzz. These counts move charge from anions to cations, so they compare only between sites with like neighbours, and to about 0.03 electron. A positive imbalance makes Vzz more positive, but uneven p orbitals, which aren't counted, often outweigh it.", "The gradient at Ir is less sure than the known error says.", "At Ru1, a coarser mesh of k-points may change the gradient by up to a quarter, or by 0.04 × 10²¹ V/m² where it is small.", "Where the asymmetry is near 1, Vzz's sign and axis say little."]}, "run_times": {"this_property": ["r²SCAN single point with electric field gradients (12 atoms, 1,100 k-points): 97 s on 4 vCPUs (Intel Xeon).", "r²SCAN single point with electric field gradients on a coarser k-mesh as a check (12 atoms, 540 k-points): 39 s on 4 vCPUs (Intel Xeon).", "r²SCAN single point (12 atoms, 540 k-points): 67 s on 4 vCPUs (Intel Xeon).", "Together these used 14 vCPU-minutes."]}}